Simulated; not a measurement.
{"formula": "NdPt5", "space_group": "P6/mmm", "property": "surface energy and work function", "of": {"face": "(1 0 -1 0)", "termination": "half a plane of NdPt, with Pt at 1.55 Å beneath it as cut"}, "method": {"name": "r²SCAN on a slab", "program": "our DFT code", "known_error": "In our r²SCAN tests, work functions were 0.2 eV too low on average and up to 0.7 (37 faces of 16 crystals), and five elements' mean surface energies within 21% of measurement; compounds' are untested."}, "notes": ["The surface stress is rough: in our test on one face of a metal, it went from 0.8 to 1.9 N/m with the mesh and the thickness.", "The cut leaves half of one plane on each side, and a face that ends in a whole plane can have very different values.", "The cut breaks 37.9 Nd–Pt (3.10 to 3.48 Å) and 21.1 Pt–Pt (2.69 to 3.10 Å) bonds per nm², for the two new faces together.", "The slab is bare and stoichiometric. A learned potential (PET-OMat) chose its cut and starting positions, from which r²SCAN relaxed it. A reconstruction may have been missed, and no other thickness was tried.", "The values leave out spin–orbit coupling.", "The remaining notes are on the crystal's structure and ground state.", "Nd is calculated as trivalent, with its 4f electrons held in the core, so their moment and levels are left out. Its PAW file is pslibrary's, regenerated with an added f projector that was set by agreement with VASP.", "The ground state's values with spin–orbit coupling are our DFT code's without it, plus the changes that VASP finds in r²SCAN, since our DFT code can't add it with our PAW files that hold 4f electrons in the core."], "structure": {"cell": {"a": 5.375, "c": 4.415}, "sites": [["Nd", "1a", 0, 0, 0], ["Pt", "2c", "1/3", "2/3", 0], ["Pt", "3g", 0.5, 0, 0.5]], "relaxed_in": "r²SCAN", "starting_structure": "a measured one from the Crystallography Open Database", "slab": {"atoms": 36, "thickness_A": 14.0, "surface_cell": {"a": 5.38, "b": 8.83, "gamma": 90.0}}}, "values": {"surface_energy_J_per_m2": 1.85, "work_function_eV": 3.42, "tensile_surface_stress_averaged_over_directions_N_per_m": 0.6, "outer_atoms_move_out_from_slab_middle_A": {"Pt": -0.09, "Nd": -0.4}}, "ground_state": {"method": "r²SCAN", "program": "our DFT code", "energy_above_hull_meV_per_atom": 0, "magnetic_order_without_4f_moments": "none"}, "notes_on_the_results": {"notes": ["Another cut of this face gives 1.73 J/m², as the mean of its two sides.", "Another cut of this face gives 1.77 J/m², as the mean of its two sides."]}, "run_times": {"this_property": ["The learned potential PET-OMat, first guess at the structure, which DFT may not use (6 atoms): 11 s on 4 vCPUs (AMD EPYC).", "The learned potential PET-OMat, screening and relaxations of candidate slabs, 4 runs (at most 112 atoms): from 47 s (1 face) to 4.1 min (12 faces) on 16 vCPUs (AMD EPYC), summing to 6.7 min.", "Our DFT code, r²SCAN relaxation in a fixed cell, 7 runs (cell with vacuum): from 31 s (24 atoms, 49 k-points, 4 steps) to 5.6 min (60 atoms, 24 k-points, 6 steps) on 16 vCPUs (Intel Xeon), summing to 18 min.", "Our DFT code, r²SCAN single point, 11 runs: from 23 s (12 atoms, 1,155 k-points) to 4.6 min (60 atoms, 55 k-points, cell with vacuum) on 16 vCPUs, summing to 21 min.", "Our DFT code, r²SCAN single point, 3 runs (6 atoms): from 23 s (1,815 k-points) to 94 s (2,541 k-points) on 4 vCPUs (Intel Xeon), summing to 3.2 min.", "Together these used 12 vCPU-hours.", "These runs were for 7 cuts of its faces together."]}}